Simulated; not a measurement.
{"series": "HfO2 with 1 La on cation sites and 1 X on cation sites, in a cell of 32 formula units, stress-free", "what_changes": "the element X", "about": "These values are gathered from the members' own records, and the series may have further members that aren't given here. A pair of members is compared in the methods that have both. The methods disagree on it if two put it in opposite orders, each by more than any stated margin, and it's otherwise too close to tell if one is within that margin. Signs are counted likewise. A percentage is null where the mean size is within the margin. Agreement between methods doesn't show that they're right.", "quantities": [{"quantity": "the monoclinic (P2₁/c) phase's energy over the polar phase's, in meV per formula unit", "methods_and_checks": ["DFT, from structures that the learned potential PET-MAD proposed. Each semilocal functional has its own relaxations, and any other method is a single point on those of r²SCAN+rVV10. The nearest checks against measurements follow, for r²SCAN+rVV10. The tetragonal phase's energy over the monoclinic's at 0 K, against the heats of that change in hot HfO2 and ZrO2: 28% too high on 2 values (mark 30%); the change is 98% off. This missed our marks. Whether the dopants with which one lab found a high remanent polarisation (Y, La, Sr, Ba, Nd, Sm and Er) favour polar over monoclinic HfO2, at 6.25%, more than those with a low one (Al, Ga, In, Mg, Co and Ni): 42 of 42 pairs go the right way. This met our marks. The order within either group wasn't tested. Which way HfO2's phases move with more Y, Sr, Ba, Mg or Ce, against experiment: 5 of 6 go the right way. This met our marks. The wrong one is Mg's."], "members": [{"member": "Nb", "r²SCAN+rVV10": -34.0, "r²SCAN": -50.5, "PBEsol": -50.6, "LDA": -39.5, "HSE06": -58.0}, {"member": "Ta", "r²SCAN+rVV10": -34.4, "r²SCAN": -51.0, "PBEsol": -51.0, "LDA": -39.8, "HSE06": -58.5}, {"member": "V", "r²SCAN+rVV10": -30.5, "r²SCAN": -45.0, "PBEsol": -47.3, "LDA": -39.1, "HSE06": -48.1}, {"member": "P", "r²SCAN+rVV10": -27.5, "r²SCAN": -47.6, "PBEsol": -45.3, "LDA": -30.4, "HSE06": -60.4}], "agreement": {"margin": 2.0, "all methods": {"on_each_member's_sign": {"agree": 4, "disagree": 0}, "on_each_pair's_order": {"agree": 0, "disagree": 2, "too_close_to_tell": 4}}, "r²SCAN against r²SCAN+rVV10": {"on_each_member's_sign": {"agree": 4, "disagree": 0}, "on_each_pair's_order": {"agree": 4, "disagree": 1, "too_close_to_tell": 1}, "mean_difference": -16.9, "mean_absolute_difference_as_percent_of_the_mean_size": 53.6, "mean_absolute_difference_in_changes_between_members_as_percent_of_their_mean_size": 69.8}, "PBEsol against r²SCAN+rVV10": {"on_each_member's_sign": {"agree": 4, "disagree": 0}, "on_each_pair's_order": {"agree": 4, "disagree": 0, "too_close_to_tell": 2}, "mean_difference": -16.9, "mean_absolute_difference_as_percent_of_the_mean_size": 53.6, "mean_absolute_difference_in_changes_between_members_as_percent_of_their_mean_size": 15.7}, "LDA against r²SCAN+rVV10": {"on_each_member's_sign": {"agree": 4, "disagree": 0}, "on_each_pair's_order": {"agree": 3, "disagree": 0, "too_close_to_tell": 3}, "mean_difference": -5.6, "mean_absolute_difference_as_percent_of_the_mean_size": 17.7, "mean_absolute_difference_in_changes_between_members_as_percent_of_their_mean_size": 71.1}, "HSE06 against r²SCAN+rVV10": {"on_each_member's_sign": {"agree": 4, "disagree": 0}, "on_each_pair's_order": {"agree": 2, "disagree": 2, "too_close_to_tell": 2}, "mean_difference": -24.6, "mean_absolute_difference_as_percent_of_the_mean_size": 78.0, "mean_absolute_difference_in_changes_between_members_as_percent_of_their_mean_size": 190.1}}}, {"quantity": "the tetragonal (P4₂/nmc) phase's energy over the polar phase's, in meV per formula unit", "methods_and_checks": ["DFT, from structures that the learned potential PET-MAD proposed. Each semilocal functional has its own relaxations, and any other method is a single point on those of r²SCAN+rVV10. The nearest checks against measurements follow, for r²SCAN+rVV10. The tetragonal phase's energy over the monoclinic's at 0 K, against the heats of that change in hot HfO2 and ZrO2: 28% too high on 2 values (mark 30%); the change is 98% off. This missed our marks. Whether the dopants with which one lab found a high remanent polarisation (Y, La, Sr, Ba, Nd, Sm and Er) favour polar over monoclinic HfO2, at 6.25%, more than those with a low one (Al, Ga, In, Mg, Co and Ni): 42 of 42 pairs go the right way. This met our marks. The order within either group wasn't tested. Which way HfO2's phases move with more Y, Sr, Ba, Mg or Ce, against experiment: 5 of 6 go the right way. This met our marks. The wrong one is Mg's."], "members": [{"member": "Nb", "note": "Its own record lists a doubt. The cell that is listed as tetragonal is so only on average. It has distorted with the cell's own period, and only 37% of the Hf and Zr that could have eight bonds keep them. An undistorted tetragonal phase would lie higher.", "r²SCAN": 58.7, "PBEsol": 55.1, "LDA": 56.5, "HSE06": 52.2}, {"member": "Ta", "note": "Its own record lists a doubt. The cell that is listed as tetragonal is so only on average. It has distorted with the cell's own period, and only 50% of the Hf and Zr that could have eight bonds keep them. An undistorted tetragonal phase would lie higher.", "r²SCAN+rVV10": 67.0, "r²SCAN": 66.0, "PBEsol": 61.0, "LDA": 57.3, "HSE06": 61.7}, {"member": "V", "note": "Its own record lists a doubt. The cell that is listed as tetragonal is so only on average. It has distorted with the cell's own period, and only 50% of the Hf and Zr that could have eight bonds keep them. An undistorted tetragonal phase would lie higher.", "r²SCAN+rVV10": 26.7, "r²SCAN": 26.1, "PBEsol": 23.7, "LDA": 22.7, "HSE06": 18.8}, {"member": "P", "note": "Its own record lists a doubt. The cell that is listed as tetragonal is so only on average. It has distorted with the cell's own period, and only 63% of the Hf and Zr that could have eight bonds keep them. An undistorted tetragonal phase would lie higher.", "r²SCAN+rVV10": -12.7, "r²SCAN": -10.8, "PBEsol": -13.3, "LDA": -20.4, "HSE06": -15.0}]}, {"quantity": "the polar phase's gap, in eV", "methods_and_checks": ["DFT, from structures that the learned potential PET-MAD proposed. Each semilocal functional has its own relaxations, and any other method is a single point on those of r²SCAN+rVV10. The gap counts a defect's level. The nearest checks against measurements follow. The HSE06 gap, against a film of Hf0.5Zr0.5O2: 6% too high on 1 value (mark 10%). This met our marks."], "members": [{"member": "Nb", "r²SCAN+rVV10": 3.49, "r²SCAN": 3.5, "PBEsol": 3.09, "LDA": 3.09, "HSE06": 4.59}, {"member": "Ta", "r²SCAN+rVV10": 4.16, "r²SCAN": 4.19, "PBEsol": 3.68, "LDA": 3.66, "HSE06": 5.31}, {"member": "V", "r²SCAN+rVV10": 1.86, "r²SCAN": 1.98, "PBEsol": 1.61, "LDA": 1.5, "HSE06": 3.03}, {"member": "P", "r²SCAN+rVV10": 4.66, "r²SCAN": 4.69, "PBEsol": 4.09, "LDA": 4.04, "HSE06": 5.82}], "agreement": {"margin": 0.03, "all methods": {"on_each_member's_sign": {"agree": 4, "disagree": 0}, "on_each_pair's_order": {"agree": 6, "disagree": 0}}, "r²SCAN against r²SCAN+rVV10": {"on_each_member's_sign": {"agree": 4, "disagree": 0}, "on_each_pair's_order": {"agree": 6, "disagree": 0}, "mean_difference": 0.0475, "mean_absolute_difference_as_percent_of_the_mean_size": 1.3, "mean_absolute_difference_in_changes_between_members_as_percent_of_their_mean_size": 3.6}, "PBEsol against r²SCAN+rVV10": {"on_each_member's_sign": {"agree": 4, "disagree": 0}, "on_each_pair's_order": {"agree": 6, "disagree": 0}, "mean_difference": -0.425, "mean_absolute_difference_as_percent_of_the_mean_size": 12.0, "mean_absolute_difference_in_changes_between_members_as_percent_of_their_mean_size": 11.5}, "LDA against r²SCAN+rVV10": {"on_each_member's_sign": {"agree": 4, "disagree": 0}, "on_each_pair's_order": {"agree": 6, "disagree": 0}, "mean_difference": -0.47, "mean_absolute_difference_as_percent_of_the_mean_size": 13.3, "mean_absolute_difference_in_changes_between_members_as_percent_of_their_mean_size": 9.7}, "HSE06 against r²SCAN+rVV10": {"on_each_member's_sign": {"agree": 4, "disagree": 0}, "on_each_pair's_order": {"agree": 6, "disagree": 0}, "mean_difference": 1.14, "mean_absolute_difference_as_percent_of_the_mean_size": 32.3, "mean_absolute_difference_in_changes_between_members_as_percent_of_their_mean_size": 2.4}}}, {"quantity": "the barrier to uniform reversal by the tetragonal structure, in meV per formula unit", "methods_and_checks": ["DFT, from structures that the learned potential PET-MAD proposed. Each semilocal functional has its own relaxations, and any other method is a single point on those of r²SCAN+rVV10. A barrier is its top over the starting state, so it leaves out the larger climb from any lower structure on the way. Barriers have no measured values. The nearest checks against measurements follow, for r²SCAN+rVV10. The steepest slope of a uniform reversal's energy against its polarisation, on the route where it's least, against the coercive fields along c of (111) HfO2 films with Ce, Y or Zr: 7.7 times as large on 5 values (mark 50%). This missed our marks. Films switch by nuclei and moving walls."], "members": [{"member": "Nb", "r²SCAN+rVV10": 72.1, "r²SCAN": 72.4, "PBEsol": 66.9, "LDA": 67.3, "HSE06": 65.2}, {"member": "Ta", "r²SCAN+rVV10": 76.5, "r²SCAN": 75.1, "PBEsol": 70.8, "LDA": 69.9, "HSE06": 71.2}, {"member": "V", "r²SCAN+rVV10": 50.6, "r²SCAN": 47.7, "PBEsol": 47.9, "LDA": 51.3, "HSE06": 43.1}, {"member": "P", "r²SCAN+rVV10": 37.9, "r²SCAN": 36.0, "PBEsol": 34.0, "LDA": 35.2, "HSE06": 34.1}], "agreement": {"margin": 2.0, "all methods": {"on_each_member's_sign": {"agree": 4, "disagree": 0}, "on_each_pair's_order": {"agree": 6, "disagree": 0}}, "r²SCAN against r²SCAN+rVV10": {"on_each_member's_sign": {"agree": 4, "disagree": 0}, "on_each_pair's_order": {"agree": 6, "disagree": 0}, "mean_difference": -1.47, "mean_absolute_difference_as_percent_of_the_mean_size": 2.7, "mean_absolute_difference_in_changes_between_members_as_percent_of_their_mean_size": 7.4}, "PBEsol against r²SCAN+rVV10": {"on_each_member's_sign": {"agree": 4, "disagree": 0}, "on_each_pair's_order": {"agree": 6, "disagree": 0}, "mean_difference": -4.37, "mean_absolute_difference_as_percent_of_the_mean_size": 7.4, "mean_absolute_difference_in_changes_between_members_as_percent_of_their_mean_size": 7.5}, "LDA against r²SCAN+rVV10": {"on_each_member's_sign": {"agree": 4, "disagree": 0}, "on_each_pair's_order": {"agree": 6, "disagree": 0}, "mean_difference": -3.35, "mean_absolute_difference_as_percent_of_the_mean_size": 6.2, "mean_absolute_difference_in_changes_between_members_as_percent_of_their_mean_size": 17.5}, "HSE06 against r²SCAN+rVV10": {"on_each_member's_sign": {"agree": 4, "disagree": 0}, "on_each_pair's_order": {"agree": 6, "disagree": 0}, "mean_difference": -5.87, "mean_absolute_difference_as_percent_of_the_mean_size": 9.9, "mean_absolute_difference_in_changes_between_members_as_percent_of_their_mean_size": 9.2}}}, {"quantity": "the barrier to uniform reversal across the cation planes, in meV per formula unit", "methods_and_checks": ["DFT, from structures that the learned potential PET-MAD proposed. Each semilocal functional has its own relaxations, and any other method is a single point on those of r²SCAN+rVV10. A barrier is its top over the starting state, so it leaves out the larger climb from any lower structure on the way. Barriers have no measured values. The nearest checks against measurements follow, for r²SCAN+rVV10. The steepest slope of a uniform reversal's energy against its polarisation, on the route where it's least, against the coercive fields along c of (111) HfO2 films with Ce, Y or Zr: 7.7 times as large on 5 values (mark 50%). This missed our marks. Films switch by nuclei and moving walls."], "members": [{"member": "Nb", "r²SCAN+rVV10": 158.3, "r²SCAN": 171.5, "PBEsol": 158.9, "LDA": 154.7, "HSE06": 187.7}, {"member": "Ta", "r²SCAN+rVV10": 160.4, "r²SCAN": 173.6, "PBEsol": 160.8, "LDA": 156.6, "HSE06": 190.3}, {"member": "V", "r²SCAN+rVV10": 149.5, "r²SCAN": 165.4, "PBEsol": 149.5, "LDA": 142.3, "HSE06": 182.8}, {"member": "P", "r²SCAN+rVV10": 171.4, "r²SCAN": 181.2, "PBEsol": 166.6, "LDA": 166.4, "HSE06": 194.2}], "agreement": {"margin": 2.0, "all methods": {"on_each_member's_sign": {"agree": 4, "disagree": 0}, "on_each_pair's_order": {"agree": 5, "disagree": 0, "too_close_to_tell": 1}}, "r²SCAN against r²SCAN+rVV10": {"on_each_member's_sign": {"agree": 4, "disagree": 0}, "on_each_pair's_order": {"agree": 6, "disagree": 0}, "mean_difference": 13.0, "mean_absolute_difference_as_percent_of_the_mean_size": 8.1, "mean_absolute_difference_in_changes_between_members_as_percent_of_their_mean_size": 27.0}, "PBEsol against r²SCAN+rVV10": {"on_each_member's_sign": {"agree": 4, "disagree": 0}, "on_each_pair's_order": {"agree": 5, "disagree": 0, "too_close_to_tell": 1}, "mean_difference": -0.95, "mean_absolute_difference_as_percent_of_the_mean_size": 0.9, "mean_absolute_difference_in_changes_between_members_as_percent_of_their_mean_size": 24.5}, "LDA against r²SCAN+rVV10": {"on_each_member's_sign": {"agree": 4, "disagree": 0}, "on_each_pair's_order": {"agree": 5, "disagree": 0, "too_close_to_tell": 1}, "mean_difference": -4.9, "mean_absolute_difference_as_percent_of_the_mean_size": 3.1, "mean_absolute_difference_in_changes_between_members_as_percent_of_their_mean_size": 17.7}, "HSE06 against r²SCAN+rVV10": {"on_each_member's_sign": {"agree": 4, "disagree": 0}, "on_each_pair's_order": {"agree": 6, "disagree": 0}, "mean_difference": 28.8, "mean_absolute_difference_as_percent_of_the_mean_size": 18.0, "mean_absolute_difference_in_changes_between_members_as_percent_of_their_mean_size": 47.2}}}, {"quantity": "the barrier on the lowest free path found, in meV per formula unit", "methods_and_checks": ["DFT, from structures that the learned potential PET-MAD proposed. Each semilocal functional has its own relaxations, and any other method is a single point on those of r²SCAN+rVV10. A barrier is its top over the starting state, so it leaves out the larger climb from any lower structure on the way. On a free path the rows of atoms needn't reverse in step, so its barrier depends on the cell's size. The main method is r²SCAN+rVV10. The other methods have only the saddle that is highest in the main one. Barriers have no measured values. The nearest checks against measurements follow, for r²SCAN+rVV10. The steepest slope of a uniform reversal's energy against its polarisation, on the route where it's least, against the coercive fields along c of (111) HfO2 films with Ce, Y or Zr: 7.7 times as large on 5 values (mark 50%). This missed our marks. Films switch by nuclei and moving walls."], "members": [{"member": "Nb", "r²SCAN+rVV10": 58.4, "PBEsol": 57.5, "LDA": 57.7}, {"member": "Ta", "r²SCAN+rVV10": 59.0, "PBEsol": 58.0, "LDA": 58.3}, {"member": "V", "r²SCAN+rVV10": 41.4, "r²SCAN": 39.1, "PBEsol": 38.3, "LDA": 39.3}, {"member": "P", "r²SCAN+rVV10": 28.3, "r²SCAN": 29.1, "PBEsol": 22.1, "LDA": 19.6, "HSE06": 30.4}]}, {"quantity": "the polarisation that reverses by the tetragonal structure, in μC/cm²", "methods_and_checks": ["DFT, from structures that the learned potential PET-MAD proposed. Each semilocal functional has its own relaxations, and any other method is a single point on those of r²SCAN+rVV10. The nearest checks against measurements follow, for r²SCAN+rVV10. The polarisation by the tetragonal route, against spontaneous ones inferred from Y-doped HfO2 films: 12% off on 3 values (mark 20%). This met our marks. That polarisation, against √3 times the remanent one of (111) HfO2 films with Ce, Y or Zr: 2.1 times as large on 5 values (mark 20%); the changes are 46% off; 2 of 2 go the right way. This missed our marks. A remanent value counts only the part of a film that is polar and switches."], "members": [{"member": "Nb", "r²SCAN+rVV10": 53.3, "r²SCAN": 51.0, "PBEsol": 53.5, "LDA": 56.1}, {"member": "Ta", "r²SCAN+rVV10": 53.2, "r²SCAN": 51.0, "PBEsol": 53.4, "LDA": 55.9}, {"member": "V", "r²SCAN+rVV10": 48.9, "r²SCAN": 45.9, "PBEsol": 49.3, "LDA": 53.3}, {"member": "P", "r²SCAN+rVV10": 46.5, "r²SCAN": 44.4, "PBEsol": 46.8, "LDA": 49.4}], "agreement": {"margin": 0.3, "all methods": {"on_each_member's_sign": {"agree": 4, "disagree": 0}, "on_each_pair's_order": {"agree": 5, "disagree": 0, "too_close_to_tell": 1}}, "r²SCAN against r²SCAN+rVV10": {"on_each_member's_sign": {"agree": 4, "disagree": 0}, "on_each_pair's_order": {"agree": 5, "disagree": 0, "too_close_to_tell": 1}, "mean_difference": -2.4, "mean_absolute_difference_as_percent_of_the_mean_size": 4.8, "mean_absolute_difference_in_changes_between_members_as_percent_of_their_mean_size": 11.3}, "PBEsol against r²SCAN+rVV10": {"on_each_member's_sign": {"agree": 4, "disagree": 0}, "on_each_pair's_order": {"agree": 5, "disagree": 0, "too_close_to_tell": 1}, "mean_difference": 0.275, "mean_absolute_difference_as_percent_of_the_mean_size": 0.5, "mean_absolute_difference_in_changes_between_members_as_percent_of_their_mean_size": 2.8}, "LDA against r²SCAN+rVV10": {"on_each_member's_sign": {"agree": 4, "disagree": 0}, "on_each_pair's_order": {"agree": 5, "disagree": 0, "too_close_to_tell": 1}, "mean_difference": 3.2, "mean_absolute_difference_as_percent_of_the_mean_size": 6.3, "mean_absolute_difference_in_changes_between_members_as_percent_of_their_mean_size": 21.1}}}, {"quantity": "the polarisation that reverses across the cation planes, in μC/cm²", "methods_and_checks": ["DFT, from structures that the learned potential PET-MAD proposed. Each semilocal functional has its own relaxations, and any other method is a single point on those of r²SCAN+rVV10. The nearest checks against measurements follow, for r²SCAN+rVV10. The polarisation by the tetragonal route, against spontaneous ones inferred from Y-doped HfO2 films: 12% off on 3 values (mark 20%). This met our marks. That polarisation, against √3 times the remanent one of (111) HfO2 films with Ce, Y or Zr: 2.1 times as large on 5 values (mark 20%); the changes are 46% off; 2 of 2 go the right way. This missed our marks. A remanent value counts only the part of a film that is polar and switches."], "members": [{"member": "Nb", "r²SCAN+rVV10": 67.9, "r²SCAN": 69.5, "PBEsol": 67.9, "LDA": 67.4}, {"member": "Ta", "r²SCAN+rVV10": 68.0, "r²SCAN": 69.5, "PBEsol": 68.0, "LDA": 67.5}, {"member": "V", "r²SCAN+rVV10": 71.8, "r²SCAN": 73.9, "PBEsol": 71.5, "LDA": 70.1}, {"member": "P", "r²SCAN+rVV10": 73.5, "r²SCAN": 75.0, "PBEsol": 73.3, "LDA": 72.8}], "agreement": {"margin": 0.3, "all methods": {"on_each_member's_sign": {"agree": 4, "disagree": 0}, "on_each_pair's_order": {"agree": 5, "disagree": 0, "too_close_to_tell": 1}}, "r²SCAN against r²SCAN+rVV10": {"on_each_member's_sign": {"agree": 4, "disagree": 0}, "on_each_pair's_order": {"agree": 5, "disagree": 0, "too_close_to_tell": 1}, "mean_difference": 1.68, "mean_absolute_difference_as_percent_of_the_mean_size": 2.4, "mean_absolute_difference_in_changes_between_members_as_percent_of_their_mean_size": 9.2}, "PBEsol against r²SCAN+rVV10": {"on_each_member's_sign": {"agree": 4, "disagree": 0}, "on_each_pair's_order": {"agree": 5, "disagree": 0, "too_close_to_tell": 1}, "mean_difference": -0.125, "mean_absolute_difference_as_percent_of_the_mean_size": 0.2, "mean_absolute_difference_in_changes_between_members_as_percent_of_their_mean_size": 5.3}, "LDA against r²SCAN+rVV10": {"on_each_member's_sign": {"agree": 4, "disagree": 0}, "on_each_pair's_order": {"agree": 5, "disagree": 0, "too_close_to_tell": 1}, "mean_difference": -0.85, "mean_absolute_difference_as_percent_of_the_mean_size": 1.2, "mean_absolute_difference_in_changes_between_members_as_percent_of_their_mean_size": 18.4}}}]}